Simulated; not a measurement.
{"formula": "Na8Bi2Te", "space_group": "Immm", "property": "band gap", "method": {"name": "HSE06, without phonons or spin–orbit coupling, but for the values that name the coupling", "program": "dft", "known_error": "In our tests on 27 semiconductors to which it gave under 1 eV, HSE06 missed the measured gap by 0.2 eV on average."}, "notes": ["The change that spin–orbit coupling makes to the gap is from HSE06 made self-consistent with it.", "In our tests on 16 gaps under 4 eV, HSE06 with the coupling was 0.2 eV narrower than measured on average, and it can be 1 eV narrower in an ionic crystal.", "Coordinates of k are in the reciprocal axes of the conventional cell.", "The remaining notes are on the crystal's structure and ground state.", "The ground state's two gaps alone don't show whether spin–orbit coupling has inverted the bands."], "caution": "Some of these results are doubtful; see the notes after them.", "structure": {"cell": {"a": 5.331, "b": 7.349, "c": 16.029}, "sites": [["Na", "4g", 0, 0.276, 0], ["Na", "4i", 0, 0, 0.1848], ["Na", "8l", 0, 0.2354, 0.3488], ["Bi", "4j", 0.5, 0, 0.3222], ["Te", "2b", 0, 0.5, 0.5]], "relaxed_in": "r²SCAN+rVV10", "starting_structure": "a calculated one from the Alexandria database"}, "values": {"band_gap_eV": 0.43, "gap_type": "indirect", "valence_top_at": "zone-boundary point k = (0, 0, 1)", "conduction_bottom_at": "Γ", "least_direct_gap_eV": 0.48, "least_direct_gap_at": "Γ", "band_gap_with_spin_orbit_eV": 0.0}, "ground_state": {"method": "r²SCAN+rVV10", "program": "dft", "energy_above_hull_meV_per_atom": 17, "band_gap_eV": 0.43, "band_gap_with_spin_orbit_eV": 0.13, "magnetic_order": "none"}, "notes_on_the_results": {"notes": ["With the coupling, any gap is under 0.05 eV."]}, "run_times": {"this_property": ["HSE06 single point with band energies, 3 runs (11 atoms, bands at 1 k-point): from 9 s (16 k-points) to 14 s (48 k-points) on 16 vCPUs (AMD EPYC), summing to 34 s.", "HSE06+SOC single point (11 atoms, 32 k-points): 72 s on 16 vCPUs (AMD EPYC).", "HSE06+SOC single point with band energies, 3 runs (11 atoms, 32 k-points, bands at 5 k-points): 65 to 87 s each on 32 vCPUs (AMD EPYC), summing to 3.9 min.", "Together these used 2.6 vCPU-hours."]}}